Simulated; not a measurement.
{"material": "amorphous SiO₂/largely crystalline HfO₂ with an oxide layer of 75% Ti and 25% Hg", "family": "dipole layers between amorphous silica and largely crystalline hafnia", "design": {"dopant": "Ti", "codopant": "Hg", "share": 25}, "added_cations_1e14_per_cm2": {"Hg": 1.81, "Ti": 5.44}, "method": "Learned potentials made this structure. NEP89 quenched the two films, and PET-MAD relaxed them, and then, with every mass set to 25 u, melted the middle of the stack at 5000 K, held it at 3200 K for 4.5 ps, cooled it to 1400 K in 9 ps and then to 100 K, and relaxed it. r²SCAN at 500 eV (PAW, Γ point, dipole correction) then relaxed it for up to 12 steps, towards 0.12 eV/Å. Atoms tagged 0 stayed where the potentials put them, and those tagged 2 moved as one body. The undoped stacks' and crystalline oxides' values were calculated beforehand in the DFT code, with the same PAW files. A threshold shift is the vacuum step of a blank, which is the same stack with a layer of HfO₂, less this stack's.", "check_against_measurements": "This method missed its check: for six elements, differences between mean shifts were 0.32 V off, where 0.25 was allowed and predicting no change gives 0.44. That supports a large change's direction, and not its size. The other quantities are unchecked. No measured shift was compared for Hg. Measured with Ti alone, in other stacks: about +0.25 V for 1 nm of its oxide (Maeng et al., Applied Physics Letters 96, 082905, 2010).", "limits": "There is no silicon channel, gate metal or fixed charge, and the layer was put at the interface by hand. The potentials have no explicit long-range electrostatics. PET-MAD's energies favour large dipoles more than r²SCAN's do, so it probably exaggerates differences between layers. The slab's free faces can set its gap. The melt's height is fixed by an assumed volume for each oxide, which the added thickness mostly repeats.", "note": "This is one small glass. Its step scatters from glass to glass by 0.6 to 1.2 V, depending on the layer, so only the mean of many is a prediction. A state's shares are as the DFT code divides it among the atoms, and another division would give other shares.", "zero_of_the_shifts": "The blank only adds HfO₂ to HfO₂, which should shift nothing, yet its vacuum step lies 0.26 ± 0.05 V from that of the stack with no layer, for an unknown cause. So the zero of these shifts is unsure by about that much, and those from the blank were mostly more negative than the measured ones.", "threshold_shift_of_all_cells_V": {"mean": -0.39, "standard_error": 0.068, "cells": 112, "mean_from_the_stack_with_no_layer": -0.12}, "r2SCAN": {"vacuum_step_hafnia_less_silica_eV": -0.212, "slab_gap_eV": 2.02, "highest_filled_state_shares": {"O": 0.95, "Si": 0.0, "Hf": 0.04, "Hg": 0.0, "Ti": 0.0}, "lowest_empty_state_shares": {"O": 0.47, "Si": 0.03, "Hf": 0.01, "Hg": 0.42, "Ti": 0.07}, "threshold_shift_V": -1.712, "largest_force_left_eV_per_angstrom": 1.367, "dopants": {"Hg": {"effective_coordination_number": 2.31, "oxygen_bond_angstrom": 2.085, "share_of_its_oxygens_on_Si": 0.6, "share_of_its_oxygens_on_Hf": 0.4}, "Ti": {"effective_coordination_number": 4.29, "oxygen_bond_angstrom": 1.885, "share_of_its_oxygens_on_Si": 0.26, "share_of_its_oxygens_on_Hf": 0.7}}, "Si_O_Si_bridges": 44, "oxygens_on_one_Si": 8, "O_O_bonds": 0}, "structure_from_the_learned_potentials": {"cell_angstrom": [10.5, 10.5, 29.0], "elements": "O O O O O Si O Si O O O O Si O Si O Si O Si O O O O Si O Si Si Si O Si O O O Si O Si Si O Si Si O O Si O O Si O Si O O O O O O O Si Si O O O O Si O O O O O O Si O O Si O O O O Hf O Hf Hf Hf Hf O O O O O O O Hf O O O O O O Hf O Hf Hf O O O O O O Hf O O O O Hf O Hf O O O Hf O Hf O O O O Hf O O O O O Hf Hf Hf O O Hf Hf O O Hf O Hf Hf Hf Hg O O O O Ti O O Hg Ti O Ti O O O O O Ti O O Ti Ti", "tags": "1110100010101001100111111110100100011111110100100011001110100000010000101121112222212122212111212212111121221121212122222211221222121111121121121111111111111111111111", "positions_angstrom": [[4.141, 2.118, 10.235], [2.279, 7.793, 10.073], [6.934, 6.862, 13.121], [7.817, 4.798, 8.174], [10.041, 2.18, 11.962], [1.522, 1.25, 6.423], [5.402, 3.393, 7.917], [4.64, 0.647, 6.554], [0.09, 9.342, 14.481], [2.52, 8.545, 5.603], [3.826, 4.861, 9.858], [1.077, 5.396, 6.903], [4.444, 0.62, 9.655], [9.558, 6.74, 8.135], [8.636, 4.002, 7.017], [9.63, 0.979, 9.632], [1.832, 7.467, 11.606], [3.071, 0.876, 6.309], [10.462, 2.067, 8.776], [7.023, 8.685, 11.362], [8.59, 6.292, 15.344], [7.612, 6.576, 10.17], [4.118, 0.174, 15.19], [10.076, 5.515, 11.753], [10.44, 10.16, 11.935], [0.964, 9.863, 13.204], [6.649, 10.188, 11.786], [1.106, 8.886, 6.32], [8.994, 5.248, 12.92], [4.436, 5.568, 5.922], [0.708, 10.421, 5.86], [0.752, 3.003, 9.828], [4.964, 9.688, 5.92], [10.241, 6.297, 6.715], [1.336, 2.779, 5.817], [8.653, 4.868, 14.517], [4.086, 5.491, 11.328], [7.957, 0.608, 11.505], [3.824, 2.611, 11.77], [9.515, 0.8, 11.268], [2.847, 6.269, 12.001], [9.573, 5.127, 10.24], [2.011, 4.146, 6.45], [0.274, 6.98, 11.712], [1.316, 8.785, 7.947], [4.153, 4.334, 8.401], [2.226, 2.485, 11.907], [5.995, 3.208, 6.392], [0.04, 7.7, 5.937], [4.352, 5.691, 7.542], [0.777, 4.492, 12.058], [1.965, 8.733, 12.588], [7.597, 3.036, 6.287], [9.241, 5.176, 6.048], [3.111, 10.183, 9.552], [0.819, 3.032, 11.43], [6.769, 7.113, 11.498], [9.753, 3.099, 7.758], [5.286, 6.539, 11.205], [5.626, 4.54, 5.527], [3.855, 8.33, 7.842], [4.02, 8.399, 6.212], [4.667, 7.1, 5.476], [5.421, 1.825, 5.788], [1.115, 1.322, 7.968], [5.505, 0.041, 10.694], [2.792, 3.655, 7.803], [5.012, 0.698, 8.138], [2.661, 8.774, 8.864], [3.067, 4.83, 5.408], [4.354, 4.112, 12.139], [8.626, 5.834, 9.103], [4.188, 7.637, 17.709], [2.188, 2.862, 19.384], [2.323, 1.858, 23.591], [6.191, 1.923, 16.102], [3.827, 9.022, 19.406], [5.665, 8.019, 19.668], [7.573, 8.256, 23.164], [2.322, 5.669, 22.069], [0.573, 8.257, 23.167], [0.573, 3.005, 23.166], [7.573, 6.782, 21.776], [9.406, 0.19, 20.04], [0.572, 9.507, 21.582], [0.484, 0.18, 18.006], [0.574, 1.534, 21.776], [5.824, 7.111, 23.59], [0.573, 4.257, 21.584], [5.808, 6.431, 18.123], [9.321, 9.55, 23.537], [7.962, 9.19, 15.385], [2.407, 5.254, 19.946], [7.231, 4.082, 14.666], [9.322, 1.858, 23.59], [9.453, 2.954, 19.825], [4.074, 8.255, 23.167], [7.572, 1.533, 21.776], [6.057, 1.33, 18.194], [5.822, 5.669, 22.068], [7.699, 2.577, 18.042], [0.258, 2.884, 17.664], [5.769, 5.368, 19.912], [7.892, 0.039, 18.02], [2.322, 7.109, 23.592], [9.259, 8.123, 19.622], [5.822, 0.42, 22.066], [9.323, 7.109, 23.592], [5.849, 0.097, 19.885], [2.094, 8.085, 19.53], [4.071, 4.255, 21.585], [0.499, 9.264, 19.486], [7.572, 9.506, 21.58], [9.128, 6.681, 18.151], [4.071, 9.505, 21.583], [2.321, 0.165, 19.941], [2.32, 9.55, 23.54], [2.322, 0.42, 22.067], [0.573, 6.784, 21.777], [9.323, 0.421, 22.065], [5.822, 1.86, 23.591], [5.822, 4.301, 23.542], [4.323, 1.652, 12.939], [9.572, 1.085, 16.043], [7.572, 3.005, 23.167], [4.073, 1.533, 21.777], [5.94, 6.033, 15.902], [4.072, 6.782, 21.78], [7.57, 4.256, 21.583], [2.32, 4.3, 23.543], [7.624, 3.971, 19.518], [9.323, 5.67, 22.067], [7.368, 9.142, 19.422], [3.121, 9.966, 17.68], [5.579, 10.06, 17.203], [2.275, 1.297, 18.077], [4.132, 3.807, 19.405], [9.322, 4.299, 23.54], [4.236, 3.313, 15.014], [9.341, 1.441, 18.448], [5.823, 9.551, 23.54], [0.674, 4.271, 19.437], [6.283, 10.486, 15.314], [4.073, 3.005, 23.168], [1.672, 6.751, 16.701], [0.43, 5.631, 17.855], [10.12, 8.316, 17.177], [1.782, 0.647, 13.728], [6.317, 10.41, 13.319], [9.615, 9.606, 15.978], [5.504, 8.501, 15.17], [2.649, 8.016, 15.518], [7.084, 3.376, 11.262], [5.682, 3.817, 15.805], [7.385, 7.754, 17.835], [6.898, 7.22, 14.945], [9.911, 3.927, 15.035], [4.15, 2.034, 18.126], [1.982, 1.984, 15.986], [7.639, 5.277, 17.996], [4.864, 4.537, 17.624], [3.989, 8.893, 16.313], [9.35, 5.486, 19.912], [5.893, 2.822, 19.777], [3.276, 1.521, 14.475], [0.193, 2.517, 15.894]]}, "structure_after_r2SCAN": {"cell_angstrom": [10.5, 10.5, 29.0], "elements": "O O O O O Si O Si O O O O Si O Si O Si O Si O O O O Si O Si Si Si O Si O O O Si O Si Si O Si Si O O Si O O Si O Si O O O O O O O Si Si O O O O Si O O O O O O Si O O Si O O O O Hf O Hf Hf Hf Hf O O O O O O O Hf O O O O O O Hf O Hf Hf O O O O O O Hf O O O O Hf O Hf O O O Hf O Hf O O O O Hf O O O O O Hf Hf Hf O O Hf Hf O O Hf O Hf Hf Hf Hg O O O O Ti O O Hg Ti O Ti O O O O O Ti O O Ti Ti", "tags": "1110100010101001100111111110100100011111110100100011001110100000010000101121112222212122212111212212111121221121212122222211221222121111121121121111111111111111111111", "positions_angstrom": [[4.184, 2.1, 10.179], [2.361, 7.664, 9.99], [7.056, 6.622, 13.059], [7.817, 4.798, 8.174], [10.14, 2.028, 11.974], [1.522, 1.25, 6.423], [5.402, 3.393, 7.917], [4.64, 0.647, 6.554], [0.14, 8.992, 14.299], [2.52, 8.545, 5.603], [3.826, 4.828, 9.866], [1.077, 5.396, 6.903], [4.435, 0.584, 9.636], [9.558, 6.74, 8.135], [8.636, 4.002, 7.017], [9.607, 0.971, 9.603], [1.878, 7.334, 11.503], [3.071, 0.876, 6.309], [10.462, 2.067, 8.776], [7.079, 8.625, 11.447], [8.598, 5.756, 15.324], [7.656, 6.58, 10.173], [3.961, -0.348, 14.712], [10.107, 5.399, 11.648], [10.212, 9.945, 11.83], [0.848, 9.661, 13.01], [6.619, 10.105, 11.739], [1.106, 8.886, 6.32], [8.985, 5.068, 12.75], [4.436, 5.568, 5.922], [0.708, 10.421, 5.86], [0.812, 2.902, 9.861], [4.964, 9.688, 5.92], [10.241, 6.297, 6.715], [1.336, 2.779, 5.817], [8.741, 4.509, 14.282], [4.159, 5.445, 11.321], [7.862, 0.706, 11.432], [3.953, 2.582, 11.727], [9.489, 0.741, 11.205], [2.894, 6.17, 12.004], [9.583, 5.032, 10.156], [2.011, 4.146, 6.45], [0.314, 6.859, 11.618], [1.316, 8.785, 7.947], [4.153, 4.334, 8.401], [2.357, 2.512, 11.983], [5.995, 3.208, 6.392], [0.04, 7.7, 5.937], [4.352, 5.691, 7.542], [0.799, 4.404, 12.031], [1.97, 8.688, 12.367], [7.597, 3.036, 6.287], [9.241, 5.176, 6.048], [3.078, 10.181, 9.573], [0.908, 2.931, 11.453], [6.82, 7.039, 11.507], [9.753, 3.099, 7.758], [5.328, 6.522, 11.211], [5.626, 4.54, 5.527], [3.855, 8.33, 7.842], [4.02, 8.399, 6.212], [4.667, 7.1, 5.476], [5.421, 1.825, 5.788], [1.115, 1.322, 7.968], [5.472, -0.088, 10.665], [2.792, 3.655, 7.803], [5.012, 0.698, 8.138], [2.661, 8.774, 8.864], [3.067, 4.83, 5.408], [4.581, 4.053, 12.076], [8.626, 5.834, 9.103], [3.882, 7.142, 17.186], [1.828, 2.283, 19.032], [2.013, 1.318, 23.053], [5.792, 1.526, 15.699], [3.46, 8.477, 18.84], [5.425, 7.559, 19.104], [7.263, 7.716, 22.626], [2.011, 5.13, 21.53], [0.262, 7.717, 22.628], [0.263, 2.466, 22.628], [7.263, 6.243, 21.238], [8.956, -0.364, 19.393], [0.262, 8.968, 21.044], [0.09, -0.384, 17.383], [0.263, 0.994, 21.238], [5.513, 6.571, 23.052], [0.263, 3.717, 21.045], [5.485, 5.959, 17.694], [9.01, 9.01, 22.999], [7.968, 8.693, 14.956], [2.107, 4.721, 19.371], [7.338, 3.603, 14.429], [9.011, 1.318, 23.052], [9.15, 2.424, 19.287], [3.763, 7.716, 22.629], [7.261, 0.993, 21.238], [5.654, 0.954, 17.843], [5.512, 5.129, 21.53], [7.348, 2.075, 17.579], [0.078, 2.279, 17.183], [5.454, 4.892, 19.414], [7.601, -0.46, 17.145], [2.012, 6.569, 23.054], [8.86, 7.563, 19.037], [5.511, -0.12, 21.527], [9.012, 6.569, 23.053], [5.709, -0.334, 19.395], [1.75, 7.534, 18.962], [3.76, 3.716, 21.047], [0.132, 8.662, 18.909], [7.262, 8.967, 21.042], [8.836, 6.088, 17.556], [3.76, 8.966, 21.045], [2.01, -0.429, 19.373], [2.01, 9.011, 23.002], [2.011, -0.119, 21.528], [0.262, 6.244, 21.239], [9.012, -0.119, 21.527], [5.512, 1.32, 23.053], [5.511, 3.761, 23.004], [4.499, 1.499, 12.755], [9.353, 0.756, 15.415], [7.262, 2.465, 22.628], [3.762, 0.994, 21.239], [5.724, 5.462, 15.445], [3.762, 6.242, 21.242], [7.26, 3.716, 21.045], [2.009, 3.76, 23.005], [7.315, 3.472, 19.037], [9.012, 5.13, 21.529], [7.091, 8.691, 18.818], [2.656, 9.392, 17.058], [5.145, 9.58, 16.981], [1.9, 0.774, 17.665], [3.704, 3.294, 18.997], [9.012, 3.759, 23.001], [3.871, 3.056, 14.705], [9.011, 0.981, 17.873], [5.513, 9.011, 23.001], [0.352, 3.736, 18.92], [6.32, 9.906, 15.326], [3.762, 2.465, 22.629], [1.41, 6.19, 16.115], [0.161, 5.092, 17.304], [9.963, 7.786, 16.811], [1.576, 0.529, 13.448], [6.459, 10.382, 13.311], [9.547, 9.214, 15.723], [5.449, 8.085, 14.889], [2.548, 7.33, 14.917], [6.98, 2.098, 13.208], [5.286, 3.457, 15.579], [7.049, 7.251, 17.074], [6.826, 6.828, 14.906], [10.02, 3.542, 14.62], [3.763, 1.531, 17.712], [1.933, 1.511, 15.674], [7.266, 4.773, 17.519], [4.483, 4.065, 17.192], [3.666, 8.433, 15.788], [9.061, 4.938, 19.338], [5.536, 2.38, 19.315], [3.231, 1.142, 14.215], [0.152, 2.002, 15.361]]}, "run_times": ["melt and quench of 2 cells with the learned potential PET-MAD, 64 runs (166 atoms): 3,304 to 5,383 s each on 4 vCPUs (AMD EPYC, Intel Xeon).", "r²SCAN relaxation, 123 runs (166 atoms): 114 to 1,283 s each on 16 vCPUs (AMD EPYC, Intel Xeon).", "HSE06 single point, 4 runs (166 atoms): 434 to 530 s each on 16 vCPUs (AMD EPYC)."]}